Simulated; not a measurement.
{"film": "amorphous In–Ga oxide (In:Ga = 1:5)", "defect": "one H in an oxygen vacancy", "method": "Plane-wave PAW DFT in VASP 6.6.1, with the potentials In_d, Ga_d_GW, Zn, O and H, at 450 eV, in a periodic amorphous cell of about 72 metal atoms, made self-consistent at the one k-point (¼, ¼, ¼). Each run begins with a rough one in PBEsol, which in a charged cell gives a BRMIX warning, as it starts from neutral atoms. Every run is a single point at a structure that r²SCAN relaxed in our DFT code, in a cell that a learned potential had quenched. A defect's structure is a minimum from a search about one site. It needn't be the lowest there, nor its charge the stable one. The cell has one defect for about 100 O, and a uniform background cancels any charge. Its O are matched to the perfect film's by the least movement, which also names any vacant site, and a distance from the defect is from the nearest of that site and its H. r²SCAN and LAK are meta-GGAs, and HSE06 is a screened hybrid. A quadrupole coupling, as NMR sees it, is C_Q = eQV_zz/h, where V_zz is the largest principal value in size of the electric field gradient at the nucleus, with the atoms at rest and no spin. η is that tensor's asymmetry, from 0 to 1, and near 1 the sign of C_Q means little. Q is 2.85783 for ²H, −25.58 for ¹⁷O, 772 for ¹¹⁵In, 107 for ⁷¹Ga and 122 for ⁶⁷Zn, in mb (Pyykkö, Mol. Phys. 116, 1328, 2018), the last good to 8%. The cores are frozen, so their polarisation is left out. The atoms described are any H, any hydroxyl's O, the nearest metal to any H on metal and, where electrons are trapped, the nearby metal or pair of metals whose spheres gain most s electrons in r²SCAN. Beside an H, those must also match the metals that hold the electrons in our DFT code. If that leaves no O or no metal, the most changed one is added, which is that within 4 Å whose 1s level the defect moves most, up or down. In, Ga and Zn count as bonded to O within 2.65, 2.35 and 2.5 Å, and to H within 2.45, 2.2 and 2.25, and H to O within 1.3.", "film's_making": "The film is modelled by 8 cubic, periodic and stoichiometric cells of 180 atoms, with no surface and no hydrogen of their own. A learned potential cooled each from a melt, at 10 K/ps from 1,900 to 700 K, at no pressure. r²SCAN relaxed the cells to zero pressure, though a cube keeps a shear stress of about 1 GPa, and aged them: it put a vacancy (neutral, and +2) or a proton at each O, or a hydride beside each metal atom, relaxed, undid that and relaxed again, and kept any form that was over 0.04 eV lower with no O–O or metal–metal bond. A wider search can still find lower ones. A sputtered or ALD film isn't made so, and its structure may differ.", "known_errors": "Against PySCF's r²SCAN with all electrons in 11 small molecules, the gradients at In, Ga and Zn were on average 10 to 12% too small with the usual potentials, and 2 to 4% with semicore ones, which free the next s and p shells. With either they were about 4% too small at O, and 3% too large at H. In four cells of amorphous InGaZnO₄, semicore potentials raised In's by 10%, Ga's by 9% and Zn's by 4%. No value here is corrected for that. In five defects' cells with the usual potentials, a cutoff of 600 eV or four k-points moved an element's in r²SCAN by under 1% on average. No larger cell was tried, and no second code has repeated a film.", "lab_check": "Against seven measured couplings of Zn, Ga and O in crystalline oxides and hydroxides, r²SCAN's median miss was 20%, which misses our bar of 15%, LAK's 20% and HSE06's 18%. r²SCAN's were 20 to 26% too small at three Ga, 43% at the one Zn, and up to 17% too large at three O. With semicore potentials, which we tried afterwards, its median miss was 18%. We found none at In or H, or in a film.", "series": "Quadrupole couplings: single H atoms in oxygen vacancies in amorphous In–Ga oxide (In:Ga = 1:5)", "cell": {"name": "cell 4, site 106", "atoms_with_no_defect": "In12 Ga60 O108", "side_Å": 13.06, "film's_density_g/cm³": 5.5}, "charge": "−1", "hydrogen_is": "H on metal", "metals_about_the_vacant_site_in_the_perfect_film": "Ga4", "atoms_within_4_Å_of_the_defect_or_described_below,_by_their_numbers_in_this_cell,_xyz_in_Å": "the vacant site: 0.82 -1.03 0.81; H 179: 0.00 0.00 0.00; Ga 34: 0.58 -0.24 1.99; Ga 22: 0.51 -0.57 -1.38; Ga 62: 0.45 -2.81 0.92; O 77: 0.31 -2.45 -0.96; O 120: -1.16 2.16 0.09; Ga 46: 3.19 -0.29 0.91; O 157: 1.85 1.12 1.63; O 115: -1.23 -0.27 -2.23; O 96: 2.52 0.07 -0.85; O 152: 0.45 1.68 -2.00; O 132: 3.37 -2.17 0.54; Ga 55: -1.42 1.63 -1.79; O 86: -1.34 -2.74 1.78; O 172: 1.74 -3.46 2.31; O 122: -0.86 0.99 2.79; O 159: 3.23 -0.89 2.74; O 82: 0.44 -1.00 3.92; Ga 63: -2.04 1.81 1.64; Ga 19: -1.01 -1.99 3.43; In 5: 2.36 2.17 -1.11; O 108: 1.27 -0.97 -3.08; Ga 59: 3.45 -2.73 2.50; Ga 25: -2.50 -1.51 -2.13; O 87: -3.18 1.18 -1.35; O 99: 0.41 -4.69 0.48; O 168: -3.33 0.44 1.56; O 88: -3.40 -1.72 -0.52; Ga 12: -0.44 3.90 0.08; Ga 45: -3.94 -0.01 -0.11; O 95: 1.50 3.70 0.15", "about_this_form": ["A wider search in r²SCAN has since found a lower form at this site and charge.", "In r²SCAN this form's highest filled level lies over the conduction edge or within 0.3 eV of it, so in a larger cell the band may take its electrons.", "Its H is bonded as at charge +1, and metals nearby trap the two further electrons. Except in Ga-rich films with no In, such forms nearly always lie over their site's form at +1 in HSE06, even with the Fermi level at the conduction edge."], "nuclei": [{"nucleus": "²H of atom 179", "is": "an H on metal", "neighbours_(and_how_many_O_each_metal_has)": "Ga at 1.58 Å (5 O), Ga at 2.08 Å (3 O); nearest O at 2.45 and 2.56 Å", "C_Q_MHz": {"r²SCAN": 0.074, "LAK": 0.078, "HSE06": 0.076}, "η": {"r²SCAN": 0.14, "LAK": 0.14, "HSE06": 0.14}}, {"nucleus": "¹⁷O of atom 82", "is": "the most changed O within 4 Å", "neighbours_(and_how_many_O_each_metal_has)": "Ga at 1.82 Å (4 O), Ga at 1.83 Å (4 O), Ga at 2.08 Å (3 O)", "from_the_defect_Å": 3.13, "in_the_perfect_film": "Ga at 1.83 Å (4 O), Ga at 1.87 Å (4 O), Ga at 1.89 Å (4 O)", "moved_from_there_Å": 0.23, "in_the_perfect_film_in_r²SCAN": {"C_Q_MHz": 6.48, "η": 0.4}, "C_Q_MHz": {"r²SCAN": 5.24, "LAK": 4.91, "HSE06": 5.46}, "η": {"r²SCAN": 0.88, "LAK": 0.9, "HSE06": 0.88}}, {"nucleus": "⁷¹Ga of atom 22", "is": "the nearest metal to an H on metal", "neighbours": "O at 1.90, 1.94, 1.95, 2.17 and 2.33 Å; H at 1.58 Å; nearest metal Ga at 2.96 Å", "from_the_defect_Å": 1.58, "in_the_perfect_film": "O at 1.88, 1.90, 1.92, 1.96 and 2.11 Å; nearest metal Ga at 2.99 Å", "moved_from_there_Å": 0.33, "in_the_perfect_film_in_r²SCAN": {"C_Q_MHz": -11.5, "η": 0.56}, "C_Q_MHz": {"r²SCAN": -33.0, "LAK": -33.2, "HSE06": -34.1}, "η": {"r²SCAN": 0.08, "LAK": 0.08, "HSE06": 0.07}}, {"nucleus": "⁷¹Ga of atom 34", "is": "a metal with a share of the trapped electrons", "neighbours": "O at 1.89, 2.05 and 2.08 Å; H at 2.08 Å; nearest metal Ga at 2.77 Å", "from_the_defect_Å": 1.44, "in_the_perfect_film": "O at 1.79, 1.86, 1.89 and 1.91 Å; nearest metal Ga at 2.93 Å", "moved_from_there_Å": 0.46, "s_electrons_gained_in_r²SCAN": 0.16, "in_the_perfect_film_in_r²SCAN": {"C_Q_MHz": 28.1, "η": 0.63}, "C_Q_MHz": {"r²SCAN": -27.9, "LAK": -29.4, "HSE06": -29.5}, "η": {"r²SCAN": 0.78, "LAK": 0.76, "HSE06": 0.76}}, {"nucleus": "⁷¹Ga of atom 62", "is": "a metal with a share of the trapped electrons", "neighbours": "O at 1.91, 1.92, 1.99 and 2.01 Å; nearest metal Ga at 2.80 Å", "from_the_defect_Å": 1.83, "in_the_perfect_film": "O at 1.89, 1.89, 1.97, 1.97 and 1.97 Å; nearest metal Ga at 2.82 Å", "moved_from_there_Å": 0.2, "s_electrons_gained_in_r²SCAN": 0.05, "in_the_perfect_film_in_r²SCAN": {"C_Q_MHz": 19.7, "η": 0.56}, "C_Q_MHz": {"r²SCAN": 17.5, "LAK": 18.3, "HSE06": 18.4}, "η": {"r²SCAN": 0.48, "LAK": 0.55, "HSE06": 0.48}}], "other_atoms_within_4_Å": {"columns": "the atom (and its neighbours), its distance from the defect in Å, C_Q in MHz in the perfect film in r²SCAN, the same here in r²SCAN, LAK and HSE06, and η here in r²SCAN", "rows": ["O 77 (Ga3) 2.33 5.01 -5.47 -5.14 -5.60 0.95", "O 120 (Ga3) 2.45 4.25 5.28 5.01 5.47 0.45", "Ga 46 (5 O) 2.48 -22.4 -15.3 -15.5 -15.6 0.41", "O 157 (InGa2, was InGa) 2.52 5.54 6.29 5.94 6.49 0.67", "O 115 (Ga3) 2.56 5.49 -4.71 -4.49 -4.86 0.90", "O 96 (In2Ga2) 2.61 -2.33 2.79 2.67 2.90 0.27", "O 152 (InGa3, was InGa2) 2.65 4.06 3.15 2.96 3.33 0.60", "O 132 (Ga3) 2.81 4.84 4.41 4.12 4.57 0.97", "Ga 55 (5 O) 2.81 -27.0 -27.7 -28.1 -28.5 0.97", "O 86 (InGa2) 2.92 5.78 5.80 5.40 6.09 0.50", "O 172 (Ga3) 3.01 4.89 4.95 4.58 5.10 0.50", "O 122 (Ga3) 3.08 5.31 5.21 4.92 5.39 0.24", "O 159 (Ga3) 3.09 4.71 4.49 4.25 4.62 0.30", "Ga 63 (4 O) 3.19 18.8 20.7 20.8 21.2 0.19", "Ga 19 (4 O) 3.33 27.5 25.4 25.5 26.4 0.76", "In 5 (6 O) 3.39 -218 -180 -178 -189 0.56", "O 108 (InGa2) 3.47 5.62 6.02 5.75 6.16 0.55", "Ga 59 (5 O) 3.56 -25.5 -22.7 -22.8 -23.8 0.94", "Ga 25 (4 O) 3.62 -22.0 -21.3 -21.3 -22.3 0.64", "O 87 (InGa2) 3.65 -4.15 4.86 4.56 5.09 0.86", "O 99 (Ga3) 3.70 3.12 3.23 2.96 3.36 0.74", "O 168 (Ga3) 3.70 5.57 5.82 5.38 6.06 0.20", "O 88 (InGa2) 3.85 4.51 4.83 4.43 5.10 0.41", "Ga 12 (5 O) 3.93 22.5 26.2 26.4 27.0 0.43", "Ga 45 (4 O) 3.94 14.2 -17.2 -17.3 -17.9 0.94", "O 95 (In2Ga2) 4.00 -1.86 -1.57 -1.54 -1.60 0.70"]}, "run_times": ["r²SCAN ground state, with core levels and field gradients, in VASP, 2 runs (180 atoms): 686 to 957 s each on 16 vCPUs (AMD EPYC, Intel Xeon).", "LAK ground state, with core levels and field gradients, in VASP (180 atoms): 856 s on 16 vCPUs (AMD EPYC).", "HSE06 ground state, with core levels and field gradients, in VASP (180 atoms): 2,359 s on 16 vCPUs (AMD EPYC)."]}